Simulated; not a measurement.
{"formula": "MgCoRhSi", "space_group": "F-43m", "property": "Bader charges", "method": {"name": "r²SCAN, with Bader's analysis of the density", "program": "our DFT code", "known_error": "In our tests on over 100 crystals, our DFT code's and VASP's mean charges of an element differed by 0.01 e in the median, and by about 0.3 e at most, in perchlorates, where our DFT code's match a calculation with all the electrons."}, "notes": ["A Bader charge is not an oxidation state: in a salt it's usually smaller, and in an alloy it also counts how the atoms share the space.", "Our own script averages the atoms' charges, and gives any maximum of the density on a bond between two like atoms of a non-metal or metalloid to those atoms.", "Electrons between the atoms, as in an electride, count as an atom's unless the density has a maximum there.", "The remaining notes are on the crystal's structure and ground state.", "r²SCAN puts the magnetic metals Cr, Fe and Co too low in energy beside many of their compounds, so one that has been made can seem unstable, most of all where that element is among its competing phases.", "r²SCAN can give a metal moments that are too large, or that the real one lacks, and can choose the wrong order."], "structure": {"cell": {"a": 5.839}, "sites": [["Mg", "4a", 0, 0, 0], ["Co", "4c", 0.25, 0.25, 0.25], ["Rh", "4d", 0.75, 0.75, 0.75], ["Si", "4b", 0.5, 0.5, 0.5]], "relaxed_in": "r²SCAN", "starting_structure": "a calculated one from the Open Quantum Materials Database"}, "values": {"mean_charges_e": {"Mg": 1.61, "Co": -0.39, "Rh": -1.37, "Si": 0.15}, "mean_basin_volumes_Å3": {"Mg": 4.5, "Co": 13.3, "Rh": 18.9, "Si": 13.0}}, "ground_state": {"method": "r²SCAN", "program": "our DFT code", "energy_above_hull_meV_per_atom": 73, "magnetic_order": "antiferromagnetic"}, "run_times": {"this_property": ["Our DFT code, r²SCAN single point with Bader charges (8 atoms, 2,048 k-points, spin-polarised): 35 s on 16 vCPUs (AMD EPYC)."]}}